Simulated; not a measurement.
{"formula": "Co5PdPt2", "space_group": "I4/mmm", "property": "plasma frequency and Fermi velocity", "method": {"name": "r²SCAN", "program": "The DFT code and BoltzTraP2 26.3.1", "known_error": "In our tests on 28 metals, its plasma frequencies missed the measured ones by 13% in the median and were mostly too high, most of all in the magnets Fe and FeSn, at 1.7 and 2.6 times the measured."}, "notes": ["BoltzTraP2 interpolated the bands from 183 irreducible k-points. The sums over the Fermi surface are at 300 K, without spin–orbit coupling. The plasma frequency is Drude's, unscreened. All electrons are taken to have one mean free path λ, which isn't calculated. Correlations that make electrons heavier are left out.", "These are the figures of the magnetic order that is given, and can change much with that order.", "The remaining notes are on the crystal's structure and ground state.", "r²SCAN puts the magnetic metals Cr, Fe and Co too low in energy beside many of their compounds, so one that has been made can seem unstable, most of all where that element is among its competing phases.", "r²SCAN can give a metal moments that are too large, or that the real one lacks, and can choose the wrong order."], "structure": {"cell": {"a": 5.258, "c": 7.349}, "sites": [["Co", "2a", 0, 0, 0], ["Co", "8f", 0.25, 0.25, 0.25], ["Pd", "2b", 0, 0, 0.5], ["Pt", "4c", 0, 0.5, 0]], "relaxed_in": "r²SCAN", "starting_structure": "a calculated one from the Alexandria database"}, "values": {"plasma_frequency_eV": 6.16, "rms_fermi_velocity_1e5_m_per_s": 4.34, "resistivity_times_mean_free_path_1e-16_ohm_m2": 7.94, "lowest_plasma_frequency_eV": 6.04, "highest_plasma_frequency_eV": 6.39, "resistivity_times_mean_free_path_along_best_axis_1e-16_ohm_m2": 7.79, "resistivity_times_mean_free_path_along_worst_axis_1e-16_ohm_m2": 8.02, "spin_polarisation_of_current_percent": 49}, "ground_state": {"method": "r²SCAN", "program": "dft", "energy_above_hull_meV_per_atom": 72, "magnetic_order": "ferromagnetic"}, "notes_on_the_results": {"notes": ["The plasma frequency is 6.04 eV in the ab plane and 6.39 along c, with a root mean square of 6.16.", "The resistivity times λ is 8.02 × 10⁻¹⁶ Ω m² in the ab plane and 7.79 along c, with a harmonic mean of 7.94.", "The mean plasma frequency is 5.32 eV for the majority spin and 3.10 eV for the minority spin, which add in squares. In these sums the two spins have 0.14 and 0.84 states per eV and atom, with root-mean-square velocities of 10.1 and 2.36 × 10⁵ m/s. With one relaxation time, the current's spin polarisation is 49%, in favour of the majority spin.", "The remaining notes are on the crystal's structure and ground state.", "The search of magnetic orders also led to another form, with space group I4mm and 12.76 Å³ per atom, which is 3 meV per atom lower."]}, "run_times": {"this_property": ["r²SCAN single point with band energies, 3 runs (8 atoms, 10×10×10 k-mesh, spin-polarised): from 11 s (bands at 75 k-points) to 32 s (bands at 320 k-points) on 16 vCPUs (AMD EPYC), summing to 65 s.", "BoltzTraP2, band interpolation and Boltzmann transport, 2 runs (8 atoms): 43 s (20 bands, 183 irreducible k-points) and 51 s (19 bands, 75 irreducible k-points) on 4 vCPUs (AMD EPYC).", "Together these used 24 vCPU-minutes."]}}